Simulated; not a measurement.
{"material": "amorphous Ba₀.₉Hf₀.₁O₁.₁ on Ge", "family": "amorphous insulators on silicon, germanium and other cubic channels", "design": {"channel": "Ge", "host": "Ba", "guest": "Hf", "share": 0.1, "nitrogen": 0}, "what": "one periodic stack of amorphous Ba₀.₉Hf₀.₁O₁.₁ and Ge(001), with two interfaces", "formula": "Ba47Hf5Ge88O73", "method": "A stack is periodic, with two abrupt interfaces on Ge(001), and has no native oxide, interlayer, hydrogen or fixed charge. The insulator has just enough extra anions to take the electrons of the faces' cut bonds. The insulator was melted and quenched between the faces by the learned potential PET-MAD, with every mass set to 25 u, under restraints that keep the channel whole, its back bonds free of anions, the anions apart and the film unpolarised. Then r²SCAN relaxed it for up to about eight steps at one k-point, with the channel's inner planes held, and lined up the two sides by the potentials at their atoms. The insulator's edges are medians over 6 cells of the glass alone, which PET-MAD quenched and r²SCAN relaxed. They are from PBE0 with 1/ε∞ of exact exchange, in one snapshot of PET-MAD's zero-point and 300 K vibrations. The channel's edges are HSE06's at r²SCAN's lattice, with the valence edge raised as spin–orbit coupling raises r²SCAN's. The code is our DFT code, but for the channel's lattice and spin–orbit shift and the glass's ε∞, which are VASP's.", "check_against_measurements": {"summary": "This method failed its check, against internal photoemission from one group on 12 channels and photoemission from seven groups on silicon. Between channels, a change in the insulator's conduction edge over the channel's valence edge was 0.68 eV off (root mean square), where 0.5 was allowed and predicting no change gives 0.70. A change of insulator was 0.69 eV off for electrons, against 0.64, and 0.87 for holes, against 0.92. Without silica, both were about twice as far off as predicting no change. Against internal photoemission, the conduction edges of insulators other than silica lay 0.5 eV too low on silicon, on average, and 0.5 eV too high on germanium. Barriers for holes were 0.7 eV too high on average, and Al₂O₃'s and HfO₂'s on silicon 0.9 to 2.3 eV too high. Nine of the alloy channels weren't compared, SiGe among them. The channel's gap, which the barrier for electrons subtracts, is unchecked, as are the density, the permittivity and the bonds.", "properties": {}}, "caveats": ["The potential feels no long-range field, and it sets where the ions near the interface end up, and so the interface's dipole. Melting eight pairs again in r²SCAN moved their mean barriers by up to 0.7 eV, and the standard errors leave that out.", "A stack has a gap if r²SCAN gives it over 0.3 eV at its one k-point. The others are averaged in, and the mean is unsound if they are the majority.", "By our own rule, a cell is partly crystallised if its cations' strongest Bragg peak is over half a perfect crystal's. Glassy ones have 0.15 to 0.4 of it, and some lie between.", "The hybrid's gaps of these glasses can miss those of real films by about 2 eV either way. Silica's is 9.9 eV against a measured 8.9 (Afanas'ev and Stesmans, 2000)."], "this_stack": {"electron_barrier_ev": 2.126, "hole_barrier_ev": 1.357, "r2scan_gap_at_one_k_point_ev": 0.698}, "mean_of_all_stacks": {"electron_barrier_ev": 1.924, "hole_barrier_ev": 1.56, "percent_with_a_gap": 90.0}, "partly_crystallised": false, "strongest_bragg_peak_of_the_cations": 0.311, "mean_atom_of_the_channel_faces": {"bonds_to_insulator_anions": 2.0, "bonds_to_insulator_cations": 0.0, "bonds_along_the_face": 0.0, "share_with_under_four_bonds": 0.0}, "largest_force_left_ev_angstrom": 0.12, "quench_ps": 13.8, "structure_from_learned_potential": {"lattice_angstrom": [[11.361, 0.0, 0.0], [0.0, 11.361, 0.0], [0.0, 0.0, 38.821]], "sites_fractional": [["Ge", 0.9811, 0.9862, 0.3676], ["Ge", 0.2826, 0.2716, 0.3695], ["Ge", 0.0122, 0.5237, 0.3644], ["Ge", 0.2392, 0.724, 0.3698], ["Ge", 0.5188, 0.0146, 0.3644], ["Ge", 0.738, 0.2318, 0.368], ["Ge", 0.4874, 0.4967, 0.3658], ["Ge", 0.7773, 0.7674, 0.3704], ["Ge", 0.129, 0.3736, 0.3325], ["Ge", 0.3789, 0.1293, 0.3297], ["Ge", 0.1296, 0.8739, 0.3334], ["Ge", 0.3719, 0.6248, 0.3288], ["Ge", 0.6302, 0.3782, 0.3319], ["Ge", 0.8746, 0.1232, 0.3299], ["Ge", 0.6323, 0.8697, 0.3317], ["Ge", 0.8774, 0.6351, 0.3288], ["Ge", 0.0021, 0.2505, 0.2945], ["Ge", 0.2498, 0.0007, 0.2948], ["Ge", 0.0056, 0.7564, 0.2932], ["Ge", 0.2479, 0.4979, 0.2931], ["Ge", 0.5043, 0.2549, 0.2935], ["Ge", 0.7493, 0.9986, 0.2933], ["Ge", 0.5017, 0.751, 0.2941], ["Ge", 0.752, 0.5028, 0.2941], ["Ge", 0.125, 0.125, 0.2561], ["Ge", 0.375, 0.375, 0.2561], ["Ge", 0.125, 0.625, 0.2561], ["Ge", 0.375, 0.875, 0.2561], ["Ge", 0.625, 0.125, 0.2561], ["Ge", 0.875, 0.375, 0.2561], ["Ge", 0.625, 0.625, 0.2561], ["Ge", 0.875, 0.875, 0.2561], ["Ge", 0.0, 0.0, 0.2195], ["Ge", 0.25, 0.25, 0.2195], ["Ge", 0.0, 0.5, 0.2195], ["Ge", 0.25, 0.75, 0.2195], ["Ge", 0.5, 0.0, 0.2195], ["Ge", 0.75, 0.25, 0.2195], ["Ge", 0.5, 0.5, 0.2195], ["Ge", 0.75, 0.75, 0.2195], ["Ge", 0.125, 0.375, 0.1829], ["Ge", 0.375, 0.125, 0.1829], ["Ge", 0.125, 0.875, 0.1829], ["Ge", 0.375, 0.625, 0.1829], ["Ge", 0.625, 0.375, 0.1829], ["Ge", 0.875, 0.125, 0.1829], ["Ge", 0.625, 0.875, 0.1829], ["Ge", 0.875, 0.625, 0.1829], ["Ge", 0.0, 0.25, 0.1463], ["Ge", 0.25, 0.0, 0.1463], ["Ge", 0.0, 0.75, 0.1463], ["Ge", 0.25, 0.5, 0.1463], ["Ge", 0.5, 0.25, 0.1463], ["Ge", 0.75, 0.0, 0.1463], ["Ge", 0.5, 0.75, 0.1463], ["Ge", 0.75, 0.5, 0.1463], ["Ge", 0.125, 0.125, 0.1097], ["Ge", 0.375, 0.375, 0.1097], ["Ge", 0.125, 0.625, 0.1097], ["Ge", 0.375, 0.875, 0.1097], ["Ge", 0.625, 0.125, 0.1097], ["Ge", 0.875, 0.375, 0.1097], ["Ge", 0.625, 0.625, 0.1097], ["Ge", 0.875, 0.875, 0.1097], ["Ge", 0.9978, 0.0034, 0.072], ["Ge", 0.2491, 0.2507, 0.0721], ["Ge", 0.9977, 0.5028, 0.0727], ["Ge", 0.2534, 0.7479, 0.0728], ["Ge", 0.4995, 0.0016, 0.073], ["Ge", 0.7516, 0.25, 0.0732], ["Ge", 0.5014, 0.4998, 0.0721], ["Ge", 0.7501, 0.7505, 0.0717], ["Ge", 0.1237, 0.3783, 0.0366], ["Ge", 0.3768, 0.1277, 0.036], ["Ge", 0.1295, 0.879, 0.0378], ["Ge", 0.3787, 0.6229, 0.0347], ["Ge", 0.632, 0.3778, 0.0366], ["Ge", 0.8743, 0.1307, 0.0349], ["Ge", 0.6283, 0.8819, 0.0361], ["Ge", 0.873, 0.6247, 0.0344], ["Ge", 0.9837, 0.2752, 0.9996], ["Ge", 0.2699, 0.9841, 0.0005], ["Ge", 0.023, 0.7379, 0.0029], ["Ge", 0.2338, 0.5131, 0.9989], ["Ge", 0.5183, 0.2417, 0.0016], ["Ge", 0.7308, 0.0257, 0.9986], ["Ge", 0.4909, 0.7697, 0.0007], ["Ge", 0.7659, 0.482, 0.9967], ["O", 0.8836, 0.8758, 0.3858], ["Ba", 0.9988, 0.8929, 0.5923], ["Ba", 0.1375, 0.3887, 0.6645], ["O", 0.7562, 0.8907, 0.6386], ["O", 0.8764, 0.3783, 0.9818], ["Ba", 0.9222, 0.2189, 0.5984], ["Ba", 0.0187, 0.2824, 0.4216], ["O", 0.4292, 0.2511, 0.8791], ["O", 0.0444, 0.228, 0.9611], ["O", 0.9903, 0.7916, 0.9616], ["Ba", 0.3485, 0.9369, 0.7597], ["Ba", 0.159, 0.0688, 0.6717], ["Ba", 0.3377, 0.0225, 0.5935], ["O", 0.2611, 0.8126, 0.5726], ["O", 0.0488, 0.0336, 0.8255], ["Ba", 0.0053, 0.0124, 0.9376], ["Ba", 0.8391, 0.449, 0.7116], ["O", 0.6337, 0.1025, 0.4811], ["Ba", 0.2643, 0.2403, 0.9321], ["O", 0.1542, 0.5677, 0.4799], ["Ba", 0.9937, 0.6888, 0.4409], ["O", 0.5269, 0.3899, 0.4684], ["O", 0.7804, 0.877, 0.8194], ["O", 0.2904, 0.7603, 0.4109], ["O", 0.696, 0.1387, 0.6283], ["O", 0.9409, 0.489, 0.403], ["O", 0.3469, 0.5098, 0.5852], ["O", 0.3197, 0.7246, 0.8906], ["O", 0.0229, 0.8812, 0.6602], ["O", 0.7693, 0.2908, 0.8773], ["Ba", 0.4857, 0.6747, 0.5669], ["Hf", 0.879, 0.744, 0.8524], ["O", 0.2513, 0.2253, 0.4118], ["O", 0.7847, 0.9796, 0.9589], ["O", 0.6322, 0.5844, 0.6075], ["O", 0.8963, 0.8767, 0.8877], ["Hf", 0.1464, 0.1474, 0.8492], ["Ba", 0.7234, 0.4445, 0.8237], ["O", 0.0009, 0.7317, 0.8168], ["Ba", 0.5276, 0.7764, 0.4349], ["Ba", 0.1745, 0.7687, 0.5144], ["O", 0.7305, 0.6508, 0.8495], ["O", 0.8585, 0.5811, 0.4828], ["O", 0.1112, 0.0861, 0.5746], ["Ba", 0.3988, 0.365, 0.8217], ["O", 0.6199, 0.1313, 0.9847], ["Ba", 0.1346, 0.6529, 0.9206], ["O", 0.9842, 0.6952, 0.5582], ["O", 0.3889, 0.3826, 0.383], ["Hf", 0.0053, 0.7202, 0.6794], ["Ba", 0.0952, 0.072, 0.5111], ["Ba", 0.2594, 0.3085, 0.5792], ["O", 0.8544, 0.4913, 0.7745], ["Ba", 0.6609, 0.7, 0.6589], ["Ba", 0.8089, 0.7735, 0.5179], ["Ba", 0.766, 0.6977, 0.7645], ["Hf", 0.445, 0.0887, 0.8506], ["O", 0.0518, 0.4118, 0.5981], ["Ba", 0.2422, 0.9851, 0.4255], ["O", 0.9726, 0.8876, 0.4867], ["Ba", 0.8336, 0.0551, 0.4568], ["O", 0.539, 0.9118, 0.587], ["O", 0.4682, 0.1956, 0.5623], ["Ba", 0.4592, 0.6238, 0.7463], ["Ba", 0.8371, 0.0561, 0.8546], ["O", 0.5631, 0.0174, 0.8808], ["Ba", 0.5714, 0.3291, 0.6096], ["Ba", 0.4036, 0.8942, 0.9202], ["Ba", 0.7204, 0.491, 0.4375], ["Ba", 0.6258, 0.2844, 0.5216], ["Ba", 0.0022, 0.9187, 0.7676], ["O", 0.0706, 0.409, 0.7269], ["O", 0.2749, 0.0604, 0.8736], ["O", 0.7385, 0.7144, 0.4109], ["Ba", 0.2081, 0.8214, 0.8375], ["O", 0.1277, 0.6268, 0.9892], ["O", 0.9843, 0.2034, 0.6674], ["O", 0.4016, 0.9448, 0.823], ["O", 0.9631, 0.7278, 0.729], ["Ba", 0.6215, 0.201, 0.916], ["O", 0.1257, 0.6195, 0.3825], ["Ba", 0.3409, 0.4901, 0.4475], ["O", 0.0502, 0.2038, 0.8871], ["O", 0.8094, 0.9845, 0.5672], ["Ba", 0.083, 0.5828, 0.7675], ["O", 0.4719, 0.3051, 0.9626], ["O", 0.2841, 0.9708, 0.4871], ["O", 0.539, 0.735, 0.9586], ["O", 0.7108, 0.5268, 0.9568], ["O", 0.5167, 0.1749, 0.8112], ["O", 0.0236, 0.0558, 0.4058], ["O", 0.5697, 0.7751, 0.4983], ["O", 0.2626, 0.7485, 0.7777], ["Ba", 0.8332, 0.0516, 0.6815], ["Ba", 0.048, 0.2247, 0.7588], ["Ba", 0.001, 0.4575, 0.5132], ["O", 0.9752, 0.2345, 0.4813], ["Ba", 0.8523, 0.5418, 0.5942], ["O", 0.2334, 0.026, 0.9583], ["O", 0.3745, 0.8707, 0.9886], ["O", 0.6271, 0.1222, 0.3785], ["O", 0.2683, 0.4768, 0.9558], ["O", 0.8433, 0.0667, 0.749], ["Ba", 0.4937, 0.9725, 0.5166], ["Ba", 0.6574, 0.0137, 0.7787], ["Ba", 0.1768, 0.6273, 0.6022], ["O", 0.7576, 0.3487, 0.5732], ["Hf", 0.6872, 0.9873, 0.6027], ["O", 0.1641, 0.0484, 0.7374], ["O", 0.5225, 0.5433, 0.8028], ["O", 0.7763, 0.2657, 0.4106], ["O", 0.5573, 0.8186, 0.7628], ["O", 0.9447, 0.6245, 0.8887], ["Ba", 0.4875, 0.5255, 0.937], ["O", 0.4636, 0.978, 0.4051], ["O", 0.285, 0.2149, 0.6378], ["Ba", 0.5429, 0.7564, 0.8306], ["O", 0.6572, 0.5868, 0.717], ["Ba", 0.7806, 0.7536, 0.9363], ["Ba", 0.5162, 0.2008, 0.4354], ["Ba", 0.9198, 0.3864, 0.9089], ["O", 0.519, 0.5662, 0.4048], ["O", 0.8806, 0.6198, 0.6597], ["O", 0.1471, 0.6316, 0.671], ["O", 0.193, 0.269, 0.8164]]}, "structure_after_r2scan": {"lattice_angstrom": [[11.361, 0.0, 0.0], [0.0, 11.361, 0.0], [0.0, 0.0, 38.821]], "sites_fractional": [["Ge", 0.9802, 0.9856, 0.3642], ["Ge", 0.2777, 0.2678, 0.3684], ["Ge", 0.0105, 0.5187, 0.3631], ["Ge", 0.2343, 0.7242, 0.3674], ["Ge", 0.5144, 0.0108, 0.3622], ["Ge", 0.7353, 0.2268, 0.366], ["Ge", 0.4824, 0.4918, 0.3655], ["Ge", 0.7725, 0.766, 0.368], ["Ge", 0.1271, 0.3712, 0.3316], ["Ge", 0.3774, 0.1289, 0.3286], ["Ge", 0.1283, 0.873, 0.3315], ["Ge", 0.371, 0.6226, 0.3283], ["Ge", 0.6276, 0.3768, 0.3317], ["Ge", 0.8734, 0.1232, 0.3278], ["Ge", 0.6275, 0.8672, 0.33], ["Ge", 0.8762, 0.631, 0.328], ["Ge", 0.0018, 0.2499, 0.2931], ["Ge", 0.2495, 0.0005, 0.2935], ["Ge", 0.0034, 0.754, 0.2923], ["Ge", 0.2469, 0.4963, 0.2925], ["Ge", 0.5033, 0.2543, 0.2927], ["Ge", 0.747, 0.9969, 0.2923], ["Ge", 0.4992, 0.7481, 0.2928], ["Ge", 0.75, 0.5008, 0.2933], ["Ge", 0.125, 0.125, 0.2561], ["Ge", 0.375, 0.375, 0.2561], ["Ge", 0.125, 0.625, 0.2561], ["Ge", 0.375, 0.875, 0.2561], ["Ge", 0.625, 0.125, 0.2561], ["Ge", 0.875, 0.375, 0.2561], ["Ge", 0.625, 0.625, 0.2561], ["Ge", 0.875, 0.875, 0.2561], ["Ge", 0.0, 0.0, 0.2195], ["Ge", 0.25, 0.25, 0.2195], ["Ge", 0.0, 0.5, 0.2195], ["Ge", 0.25, 0.75, 0.2195], ["Ge", 0.5, 0.0, 0.2195], ["Ge", 0.75, 0.25, 0.2195], ["Ge", 0.5, 0.5, 0.2195], ["Ge", 0.75, 0.75, 0.2195], ["Ge", 0.125, 0.375, 0.1829], ["Ge", 0.375, 0.125, 0.1829], ["Ge", 0.125, 0.875, 0.1829], ["Ge", 0.375, 0.625, 0.1829], ["Ge", 0.625, 0.375, 0.1829], ["Ge", 0.875, 0.125, 0.1829], ["Ge", 0.625, 0.875, 0.1829], ["Ge", 0.875, 0.625, 0.1829], ["Ge", 0.0, 0.25, 0.1463], ["Ge", 0.25, 0.0, 0.1463], ["Ge", 0.0, 0.75, 0.1463], ["Ge", 0.25, 0.5, 0.1463], ["Ge", 0.5, 0.25, 0.1463], ["Ge", 0.75, 0.0, 0.1463], ["Ge", 0.5, 0.75, 0.1463], ["Ge", 0.75, 0.5, 0.1463], ["Ge", 0.125, 0.125, 0.1097], ["Ge", 0.375, 0.375, 0.1097], ["Ge", 0.125, 0.625, 0.1097], ["Ge", 0.375, 0.875, 0.1097], ["Ge", 0.625, 0.125, 0.1097], ["Ge", 0.875, 0.375, 0.1097], ["Ge", 0.625, 0.625, 0.1097], ["Ge", 0.875, 0.875, 0.1097], ["Ge", 0.9978, 0.0026, 0.0727], ["Ge", 0.2488, 0.2502, 0.0726], ["Ge", 0.9971, 0.5026, 0.073], ["Ge", 0.2529, 0.748, 0.073], ["Ge", 0.4985, 0.002, 0.0729], ["Ge", 0.7504, 0.2497, 0.0737], ["Ge", 0.5009, 0.4995, 0.0726], ["Ge", 0.7497, 0.7505, 0.0723], ["Ge", 0.1202, 0.3746, 0.037], ["Ge", 0.3738, 0.1272, 0.0354], ["Ge", 0.1274, 0.8778, 0.038], ["Ge", 0.3768, 0.6213, 0.0349], ["Ge", 0.6284, 0.3745, 0.0369], ["Ge", 0.8712, 0.1275, 0.0356], ["Ge", 0.6273, 0.8806, 0.0362], ["Ge", 0.871, 0.624, 0.0346], ["Ge", 0.9787, 0.2712, 0.0001], ["Ge", 0.266, 0.9816, 0.0001], ["Ge", 0.0213, 0.7369, 0.0029], ["Ge", 0.2283, 0.5112, 0.0], ["Ge", 0.517, 0.2387, 0.0006], ["Ge", 0.7291, 0.0232, 0.9982], ["Ge", 0.4878, 0.7696, 0.0012], ["Ge", 0.7632, 0.4788, 0.9976], ["O", 0.8754, 0.8797, 0.3809], ["Ba", 0.9867, 0.8607, 0.5959], ["Ba", 0.1447, 0.3561, 0.6625], ["O", 0.7695, 0.8668, 0.6302], ["O", 0.8747, 0.3773, 0.9827], ["Ba", 0.9244, 0.1961, 0.5958], ["Ba", 0.0112, 0.274, 0.4239], ["O", 0.4028, 0.2012, 0.8771], ["O", 0.0336, 0.2199, 0.9614], ["O", 0.9892, 0.7893, 0.9616], ["Ba", 0.3418, 0.8674, 0.7536], ["Ba", 0.1538, 0.041, 0.6728], ["Ba", 0.3399, 0.9828, 0.5923], ["O", 0.2984, 0.7636, 0.5705], ["O", 0.0147, 0.0499, 0.8224], ["Ba", 0.9977, 0.007, 0.9347], ["Ba", 0.8568, 0.4048, 0.7084], ["O", 0.6291, 0.0733, 0.4751], ["Ba", 0.2541, 0.2357, 0.9326], ["O", 0.1662, 0.5561, 0.4805], ["Ba", 0.0096, 0.6737, 0.4422], ["O", 0.5384, 0.3717, 0.4694], ["O", 0.7811, 0.8394, 0.8164], ["O", 0.2807, 0.765, 0.4081], ["O", 0.6997, 0.1149, 0.625], ["O", 0.9432, 0.4819, 0.4017], ["O", 0.3808, 0.4622, 0.5849], ["O", 0.3207, 0.6918, 0.8931], ["O", 0.0254, 0.8468, 0.6639], ["O", 0.7647, 0.2545, 0.8803], ["Ba", 0.5031, 0.6559, 0.5642], ["Hf", 0.8754, 0.7178, 0.8509], ["O", 0.244, 0.2225, 0.4102], ["O", 0.7816, 0.9769, 0.9585], ["O", 0.6468, 0.5576, 0.6102], ["O", 0.8818, 0.856, 0.886], ["Hf", 0.141, 0.1273, 0.847], ["Ba", 0.7294, 0.3944, 0.8204], ["O", 0.011, 0.7063, 0.82], ["Ba", 0.5165, 0.7698, 0.4328], ["Ba", 0.1781, 0.7509, 0.5169], ["O", 0.7426, 0.6081, 0.8402], ["O", 0.865, 0.5676, 0.4807], ["O", 0.1144, 0.0379, 0.5758], ["Ba", 0.4019, 0.3257, 0.8203], ["O", 0.6177, 0.1274, 0.9845], ["Ba", 0.1225, 0.6384, 0.921], ["O", 0.9929, 0.6774, 0.5574], ["O", 0.3856, 0.3764, 0.3812], ["Hf", 0.0267, 0.684, 0.6814], ["Ba", 0.0592, 0.0428, 0.5127], ["Ba", 0.2703, 0.2686, 0.5768], ["O", 0.867, 0.4391, 0.7727], ["Ba", 0.6867, 0.674, 0.6599], ["Ba", 0.8024, 0.752, 0.5153], ["Ba", 0.7752, 0.6466, 0.7631], ["Hf", 0.4391, 0.0448, 0.8466], ["O", 0.065, 0.3868, 0.5918], ["Ba", 0.2334, 0.9837, 0.4268], ["O", 0.947, 0.8669, 0.479], ["Ba", 0.8176, 0.0074, 0.4454], ["O", 0.5499, 0.8872, 0.5804], ["O", 0.4627, 0.1503, 0.5562], ["Ba", 0.4722, 0.5635, 0.7415], ["Ba", 0.8105, 0.0294, 0.8515], ["O", 0.5477, 0.9792, 0.8805], ["Ba", 0.5763, 0.34, 0.6077], ["Ba", 0.3912, 0.8753, 0.9201], ["Ba", 0.7192, 0.488, 0.4379], ["Ba", 0.6316, 0.2494, 0.5213], ["Ba", 0.9908, 0.8861, 0.769], ["O", 0.0861, 0.3727, 0.7252], ["O", 0.2598, 0.0048, 0.8611], ["O", 0.7295, 0.7208, 0.4086], ["Ba", 0.2235, 0.7801, 0.8361], ["O", 0.125, 0.6256, 0.9896], ["O", 0.9798, 0.1808, 0.6658], ["O", 0.4195, 0.9054, 0.8149], ["O", 0.9835, 0.683, 0.731], ["Ba", 0.6019, 0.1715, 0.9143], ["O", 0.1221, 0.6191, 0.3788], ["Ba", 0.3472, 0.4679, 0.4513], ["O", 0.0741, 0.1951, 0.8891], ["O", 0.8199, 0.9795, 0.5632], ["Ba", 0.0904, 0.5338, 0.7711], ["O", 0.47, 0.2984, 0.9613], ["O", 0.2616, 0.9496, 0.4881], ["O", 0.5333, 0.7326, 0.9594], ["O", 0.7031, 0.5243, 0.9587], ["O", 0.5321, 0.1395, 0.8134], ["O", 0.0202, 0.0511, 0.4031], ["O", 0.5683, 0.7507, 0.4951], ["O", 0.2795, 0.6846, 0.7799], ["Ba", 0.8302, 0.0237, 0.6782], ["Ba", 0.05, 0.1898, 0.7592], ["Ba", 0.0064, 0.4406, 0.5147], ["O", 0.9935, 0.2327, 0.4841], ["Ba", 0.8689, 0.5202, 0.5935], ["O", 0.2255, 0.0184, 0.9578], ["O", 0.3731, 0.8711, 0.9891], ["O", 0.6325, 0.1091, 0.3755], ["O", 0.2607, 0.4693, 0.9574], ["O", 0.8315, 0.0173, 0.7445], ["Ba", 0.484, 0.9551, 0.5138], ["Ba", 0.6465, 0.9659, 0.7744], ["Ba", 0.2043, 0.586, 0.6002], ["O", 0.7655, 0.3355, 0.5699], ["Hf", 0.6929, 0.9702, 0.5971], ["O", 0.1609, 0.0033, 0.7392], ["O", 0.5335, 0.4918, 0.7993], ["O", 0.7704, 0.2612, 0.4085], ["O", 0.5605, 0.7624, 0.7576], ["O", 0.9288, 0.6078, 0.8922], ["Ba", 0.4773, 0.5254, 0.9387], ["O", 0.4568, 0.9754, 0.4025], ["O", 0.2771, 0.1821, 0.6377], ["Ba", 0.5442, 0.706, 0.8247], ["O", 0.6722, 0.5385, 0.7137], ["Ba", 0.7801, 0.7439, 0.9367], ["Ba", 0.5245, 0.1931, 0.4327], ["Ba", 0.913, 0.366, 0.9095], ["O", 0.5137, 0.5565, 0.405], ["O", 0.9032, 0.5861, 0.6603], ["O", 0.1708, 0.6046, 0.6681], ["O", 0.1935, 0.244, 0.8136]]}, "definitions": "The barrier for holes is the channel's valence edge less the insulator's, and that for electrons is the insulator's conduction edge less the channel's. By our own rule, the glass's valence edge passes over one filled level for every 20 anions, which in oxides usually puts it 0.2 to 0.7 eV under the highest, and with nitrogen can put it further. Its conduction edge passes over up to as many empty levels that are spread over fewer than ten atoms.", "run_times": ["r²SCAN and HSE06 on the channel's crystal in our DFT code (8 atoms): 44 s on 16 vCPUs (Intel Xeon).", "melt, quench and vibrations of the glass with PET-MAD, 6 runs (90 atoms): 1,474 to 1,768 s each on 4 vCPUs (AMD EPYC).", "r²SCAN relaxation of the glass in our DFT code, 6 runs (90 atoms): 145 to 684 s each on 16 vCPUs (AMD EPYC).", "levels of the glass in our DFT code, once with HSE06 and twice with dielectric-dependent PBE0, 6 runs (90 atoms): 370 to 619 s each on 16 vCPUs (AMD EPYC, Intel Xeon).", "melt and quench of the insulator on the channel with PET-MAD, 10 runs (213 atoms): 721 to 1,170 s each on 16 vCPUs (AMD EPYC).", "r²SCAN relaxation of the stack in our DFT code, 10 runs (213 atoms): 396 to 1,204 s each on 16 vCPUs (AMD EPYC, Intel Xeon)."]}